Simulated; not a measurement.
{"formula": "Mg5PdPt6", "space_group": "Immm", "property": "optical response and colour of a metal", "method": {"name": "r²SCAN", "program": "dft", "known_error": "In our tests on 21 metals, its reflectance near 633 nm missed the measured one by 4 percentage points in the median, but by 19 to 28 in copper, TiN and AuAl₂, and in an earlier test by 38 in VN."}, "notes": ["The spectrum is that of independent particles, without local fields or spin–orbit coupling. The free electrons' damping isn't calculated, but taken as 0.1 eV. The transitions between bands are smeared by 0.1 eV, and their lifetimes, which would smooth peaks and dips, are left out.", "A reflectance is a flat surface's at normal incidence, and the colour is that of its mirror reflection in daylight. They and ε are means over polarisations. The film is free-standing and has that mean ε, and the sunlight is AM1.5G. The sphere is far smaller than the wavelength, and a value for a range is a mean over photon energy.", "The lowest plasmon is taken as the first energy at which ε₁ rises through zero with an ε₂ under 2, or under 5 if that zero is sharp. The strongest peak of energy loss can lie far higher. Over 8 eV ε₁ often grazes zero, so the plasmon can be many eV wide, and another zero could have counted. Its energy hasn't been tested against measurement."], "structure": {"cell": {"a": 4.076, "b": 7.415, "c": 12.212}, "sites": [["Mg", "2a", 0, 0, 0], ["Mg", "4i", 0, 0, 0.3468], ["Mg", "4j", 0.5, 0, 0.1716], ["Pd", "2d", 0.5, 0, 0.5], ["Pt", "4h", 0, 0.2649, 0.5], ["Pt", "8l", 0, 0.2429, 0.1675]], "relaxed_in": "r²SCAN", "starting_structure": "a calculated one from the Alexandria database"}, "values": {"unscreened_plasma_energy_of_free_electrons_eV": 5.19, "least_unscreened_plasma_energy_over_polarisations_eV": 4.77, "polarisation_of_plasmon_and_onset": "along a", "lowest_plasmon_eV": 16.35, "interband_onset_eV": null, "reflectance_percent": {"450 nm": 57, "550 nm": 58, "633 nm": 60, "650 nm": 60}, "permittivity_at_633_nm": {"ε1": -6.8, "ε2": 18}, "interband_ε2": {"0.5 eV": 82, "0.75 eV": 48, "1 eV": 31, "1.25 eV": 24, "1.5 eV": 19, "2 eV": 18, "3 eV": 10, "5 eV": 6.0}, "plasmonic_quality_−ε1/ε2_at_633_nm": 0.37, "colour_CIELAB": {"L*": 81, "a*": 1, "b*": 2, "C*": 2}, "sunlight_absorbed_by_an_opaque_piece_percent": 33, "daylight_through_a_10_nm_film_percent": 26, "width_of_hyperbolic_range_eV": 0.0, "absorption_of_a_small_sphere_in_water_um2_per_um3": {"400 to 700 nm": 19, "700 to 1350 nm": 5.1}, "mean_interband_ε2_from_800_to_2500_nm": 36}, "ground_state": {"method": "r²SCAN", "program": "dft", "energy_above_hull_meV_per_atom": 2, "magnetic_order": "none"}, "notes_on_the_results": {"notes": ["The free electrons' plasma energy is 5.19 eV (5.6 along a, 5.1 along b and 4.8 along c). The plasmon is given for light polarised along a, where the crystal conducts best. That polarisation's ε₁ first rises through zero at 8.18 eV, but with an ε₂ of 2.7 that is too damped to count as a plasmon. With such a loss a zero counts only if its width is under a fifth of its energy, and this one's width is 7.25 eV. The lowest zero that is sharp, or has little loss, is the plasmon at 16.35 eV.", "For light polarised along a, the ε₂ of the transitions between bands is already over 1 at 0.3 eV, the lowest energy that is looked at, so no onset is given. A clear window, in which it stays under 1 just above the plasmon, is looked for only where the plasmon lies under 5 eV.", "At 633 nm, depending on the polarisation, it reflects 62% along a, 57% along b and 62% along c, a contrast of 5 points.", "The absorption of a small sphere of it in water has no strong, clear peak between 0.5 and 5 eV, but rises to 76 μm² per μm³ by 5 eV. The sphere's plasmon needs ε₁ near −3.5 and a small ε₂.", "From 7.62 eV to 8 eV, the highest that is looked at, ε₁ is negative for one polarisation and positive for another. But to count as hyperbolic it has to be larger in size than ε₂ in both, and no such range is 0.05 eV wide. Within that stretch it comes nearest at 7.90 eV, where ε is −0.11 + 2.8i along a, 0.18 + 3.0i along b and −0.17 + 2.8i along c."]}, "run_times": {"this_property": ["r²SCAN single point with independent-particle optics (12 atoms, 324 k-points, 162-point k-mesh for the optics, 182 bands, k·p interpolation between the k-points): 2.2 min on 4 vCPUs (AMD EPYC)."]}}